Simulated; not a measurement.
{"formula": "Mn2FeInC", "space_group": "P4/mmm", "property": "Bader charges", "method": {"name": "r²SCAN, with Bader's analysis of the density", "program": "our DFT code", "known_error": "In our tests on over 100 crystals, our DFT code's and VASP's mean charges of an element differed by 0.01 e in the median, and by about 0.3 e at most, in perchlorates, where our DFT code's match a calculation with all the electrons."}, "notes": ["Sites are numbered by element in the order of the structure's list, and are given only where an element's atoms differ by 0.05 e or more.", "A range is over the atoms of one site, which the magnetic order or its distortion makes unlike.", "A Bader charge is not an oxidation state: in a salt it's usually smaller, and in an alloy it also counts how the atoms share the space.", "Our own script averages the atoms' charges, and gives any maximum of the density on a bond between two like atoms of a non-metal or metalloid to those atoms.", "Electrons between the atoms, as in an electride, count as an atom's unless the density has a maximum there.", "The remaining notes are on the crystal's structure and ground state.", "r²SCAN puts the magnetic metals Cr, Fe and Co too low in energy beside many of their compounds, so one that has been made can seem unstable, most of all where that element is among its competing phases.", "r²SCAN can give a metal moments that are too large, or that the real one lacks, and can choose the wrong order.", "r²SCAN's large moments on Mn made several metals' volumes over 5% too large in our tests."], "caution": "The crystal's structure or ground state is in some doubt; see the notes after the results.", "values": {"mean_charges_e": {"Mn": 0.72, "Fe": 0.4, "In": -0.2, "C": -1.63}, "charges_of_unlike_sites_e": {"C": {"from": -1.67, "to": -1.6}}, "mean_basin_volumes_Å3": {"Mn": 11.4, "Fe": 12.1, "In": 19.8, "C": 10.7}}, "structure": {"cell": {"a": 4.109, "c": 3.873}, "sites": [["Mn", "2e", 0, 0.5, 0.5], ["Fe", "1a", 0, 0, 0], ["In", "1c", 0.5, 0.5, 0], ["C", "1b", 0, 0, 0.5]], "relaxed_in": "r²SCAN", "starting_structure": "a calculated one from the Alexandria database"}, "ground_state": {"method": "r²SCAN", "program": "our DFT code", "energy_above_hull_meV_per_atom": 27, "magnetic_order": "antiferromagnetic"}, "notes_on_the_results": {"notes": ["The remaining notes are on the crystal's structure and ground state.", "In its magnetic order, a distortion strains the crystal by up to 1.0% and shifts atoms by up to 0.05 Å, which is averaged out in the structure that is given."]}, "run_times": {"this_property": ["Our DFT code, r²SCAN single point with Bader charges (20 atoms, 432 k-points, spin-polarised): 2.2 min on 16 vCPUs (AMD EPYC)."]}}